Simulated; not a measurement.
{"formula": "SrIrZn", "space_group": "Imma", "property": "relaxed structure and formation energy", "method": {"name": "r²SCAN", "program": "dft", "known_error": "On alloys and other crystals with few anions or none in our tests, it missed measured formation enthalpies by 0.05 eV per atom and volumes by 1.5% on average. Its competing phases and elements may have used any of our builds. Put on one zero, their energies agreed within 0.13 meV per atom in nine of ten, but about one magnetic run in fifty ended in another state."}, "notes": ["A learned potential took the relaxation's first steps, and DFT finished it. No distortion of lower symmetry was looked for, except any that an order of spins or orbitals brings, so the crystal may be unstable against one.", "The values with spin–orbit coupling rest on a further run, with no atom moved. All the others leave it out.", "The hull is built from a list of measured and predicted phases of these elements, in the same method. Most of those were relaxed by a learned potential and then loosely by DFT, which in a few left the potential's cell as it was.", "In our tests the cohesive energies of 22 transition metals missed by 0.4 eV per atom on average, and a compound carries its elements' errors in proportion.", "The states at the Fermi level are averaged over about 0.1 eV.", "The formation energy is relative to fcc Sr (ferromagnetic in r²SCAN, unlike the real metal; the moments lower that metal by about 8 meV per Sr atom), fcc Ir and hcp Zn.", "Our list of phases has no other structure of this formula, so none was compared."], "values": {"formation_energy_eV_per_atom": -0.298, "energy_above_hull_meV_per_atom": 76, "cohesive_energy_eV_per_atom": 3.76, "band_gap_eV": 0.0, "states_at_fermi_level_per_eV_per_atom": 0.56, "unenhanced_sommerfeld_coefficient_mJ_per_K2_per_mol_of_atoms": 1.31, "density_g_per_cm3": 9.81, "volume_Å3_per_atom": 19.47, "magnetic_order": "none", "formation_energy_with_spin_orbit_eV_per_atom": -0.288, "band_gap_with_spin_orbit_eV": 0.0, "states_at_fermi_level_with_spin_orbit_per_eV_per_atom": 0.67, "dimensions_of_bonding": 3, "is_polar": false, "nearest_neighbours_Å": {"Ir–Zn": 2.72, "Sr–Ir": 3.08}, "neighbours": {"Sr": "6 Ir (2 at 3.08 and 4 at 3.24 Å), 6 Zn (2 at 3.17 and 4 at 3.29 Å) and 4 Sr (2 at 3.23 and 2 at 3.50 Å)", "Ir": "4 Zn at 2.72 Å, 2 Ir at 2.87 Å and 6 Sr (2 at 3.08 and 4 at 3.24 Å) [icosahedron]", "Zn": "4 Ir at 2.72 Å, 2 Zn at 2.73 Å and 6 Sr (2 at 3.17 and 4 at 3.29 Å) [icosahedron]"}, "lowest_mixture_of_other_formulas": [{"formula": "Sr3Ir3Zn", "space_group": "Cmcm", "share_of_atoms": 0.583, "formation_energy_eV_per_atom": -0.37, "structure_is_from": "Alexandria"}, {"formula": "SrIrZn3", "space_group": "P4/nmm", "share_of_atoms": 0.417, "formation_energy_eV_per_atom": -0.379, "structure_is_from": "OQMD"}], "energy_above_that_mixture_meV_per_atom": 76}, "structure": {"cell": {"a": 5.465, "b": 5.742, "c": 7.447}, "sites": [["Sr", "4e", 0, 0.25, 0.6344], ["Ir", "4a", 0, 0, 0], ["Zn", "4c", 0.25, 0.25, 0.25]], "relaxed_in": "r²SCAN", "before_relaxation": {"source": "a calculated one from the Alexandria database", "space_group": "Imma", "cell": {"a": 5.539, "b": 5.775, "c": 7.524}, "sites": [["Sr", "4e", 0, 0.25, 0.6339], ["Ir", "4a", 0, 0, 0], ["Zn", "4c", 0.25, 0.25, 0.25]]}}, "notes_on_the_results": {"notes": ["No lower state came from starting with parallel or opposed spins."]}, "run_times": {"relaxation_and_ground_state": ["The learned potential PET-MAD, first guess at the structure, which DFT may not use (6 atoms): 10 s on 4 vCPUs (Intel Xeon).", "r²SCAN single point, 10 runs: from 7 s (6 atoms, 288 k-points, light settings) to 15 s (12 atoms, 144 k-points, spin-polarised, light settings) on 4 vCPUs (AMD EPYC), summing to 1.9 min.", "r²SCAN single point, 2 runs (12 atoms, spin-polarised, light settings): 9 s (144 k-points) and 13 s (180 k-points) on 16 vCPUs (AMD EPYC).", "r²SCAN relaxation (6 atoms, 7×7×7 k-mesh, 4 steps): 14 s on 4 vCPUs (AMD EPYC).", "r²SCAN single point with band energies (6 atoms, 7×7×7 k-mesh, bands at 280 k-points): 7 s on 16 vCPUs (AMD EPYC).", "r²SCAN single point with density of states (6 atoms, 192 k-points, 1,536-point k-mesh for the density of states): 18 s on 4 vCPUs (AMD EPYC).", "r²SCAN+SOC single point with density of states (6 atoms, 192 k-points, 1,536-point k-mesh for the density of states): 18 s on 16 vCPUs (AMD EPYC).", "Together these used 23 vCPU-minutes."]}}